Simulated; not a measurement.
{"formula": "C8H6AgN3", "space_group": "P2_1/c", "property": "refractive index and optical absorption", "method": {"name": "r²SCAN+rVV10 by independent particles, moved to HSE06's gap, without excitons, local fields, phonons or spin–orbit coupling", "program": "dft", "known_error": "In our tests on 54 crystals with direct gaps over 1.2 eV, it missed the refractive index measured below the gap by 3% on average, while Abbe numbers were about a quarter too high, and absorption near the edge was often only half the measured."}, "notes": ["Local fields would lower the index and the absorption most for light polarised perpendicular to its layers. In our tests on four layered semiconductors, that index less the one within the layers was 0.2 to 0.6 too high, so a large birefringence may be half the real one, and a small one many times too small or of the wrong sign.", "The onsets share the error of HSE06's gap. In our tests on 80 compounds of Cu or Ag, HSE06 missed the measured gap by 0.35 eV on average, and was usually too narrow.", "Coordinates of k are in the reciprocal axes of the conventional cell.", "The remaining notes are on the crystal's structure and ground state.", "The gap in r²SCAN+rVV10 is typically 20 to 30% too narrow, by our tests."], "structure": {"cell": {"a": 6.429, "b": 13.018, "c": 10.419, "beta": 124.6}, "sites": [["Ag", "4e", 0.0771, 0.0385, 0.2388], ["C", "4e", 0.0597, 0.2307, 0.8729], ["C", "4e", 0.16, 0.1556, 0.9867], ["C", "4e", 0.2131, 0.0627, 0.6477], ["C", "4e", 0.4147, 0.1274, 0.0634], ["C", "4e", 0.4334, 0.2486, 0.3984], ["C", "4e", 0.4353, 0.068, 0.6568], ["C", "4e", 0.4487, 0.6782, 0.485], ["C", "4e", 0.4746, 0.5488, 0.3169], ["N", "4e", 0.1912, 0.2207, 0.3276], ["N", "4e", 0.2376, 0.5109, 0.2478], ["N", "4e", 0.4003, 0.0022, 0.2367], ["H", "4e", 0.0394, 0.1186, 0.0146], ["H", "4e", 0.0422, 0.107, 0.5772], ["H", "4e", 0.1374, 0.753, 0.6861], ["H", "4e", 0.2504, 0.6613, 0.4318], ["H", "4e", 0.462, 0.7086, 0.1395], ["H", "4e", 0.4864, 0.1174, 0.5958]], "relaxed_in": "r²SCAN+rVV10", "starting_structure": "a measured one from the Crystallography Open Database"}, "values": {"refractive_index_at_long_wavelengths": 1.99, "electronic_permittivity": 3.95, "refractive_index_at_589_nm": 2.11, "refractive_index_at_589_nm_by_polarisation": {"at 26° from a": 2.04, "at 61° from c": 2.13, "along b": 2.15}, "birefringence_at_long_wavelengths": 0.061, "birefringence_at_589_nm": 0.105, "abbe_number": 9.4, "onset_of_direct_absorption_at_1_per_μm_eV": 3.29, "onset_above_band_gap_eV": 0.16, "onset_of_direct_absorption_at_10_per_μm_eV": 3.36, "direct_absorption_at_589_nm_per_μm": 0, "efficiency_of_an_ideal_solar_cell_0.5_μm_thick_by_direct_absorption_percent": 2.2}, "ground_state": {"method": "r²SCAN+rVV10", "program": "dft", "energy_above_hull_meV_per_atom": 232, "magnetic_order": "none"}, "notes_on_the_results": {"notes": ["Every transition is moved up by 0.73 eV, which makes the least direct gap 3.28 eV, as in HSE06. The band gap in HSE06 is 3.13 eV, and without phonons nothing is absorbed between the two.", "The transition across r²SCAN+rVV10's least direct gap, at a point near k = (0.5, 0.16, 0), is weak: its Kane energy 2|p|²/m is 0.14 eV, as a mean over polarisations. The first transition at that point whose mean Kane energy is 1 eV or more lies 0.61 eV higher. But absorption is strong just above that gap, so the transition across the least direct gap doesn't describe the edge.", "Some polarisation reaches 1 per μm at 3.28 eV, and at 3.41 eV all of them do, a spread of 0.13 eV. The first polarisation lies nearly perpendicular to the ab plane and the last along a, 83° apart.", "Up to 10 eV, the mean ε₂, smoothed by 0.1 eV, has peaks of 5.8 at 3.9 eV, 2.1 at 5.4 eV, 4.2 at 6.2 eV and 2.7 at 7.5 eV.", "Sunlight (AM1.5G) offers 1.3 mA/cm² above the band gap of 3.13 eV, of which a film 500 nm thick on a mirror, with no reflection at its front, absorbs 0.8 by direct transitions. With only the radiative loss of a perfect absorber with that gap, a film's efficiency would be 2.2%."]}, "run_times": {"this_property": ["HSE06 single point with band energies (72 atoms, 12 k-points, bands at 5 k-points): 36 s on 32 vCPUs (AMD EPYC).", "r²SCAN+rVV10 single point with independent-particle optics (72 atoms, 36 k-points, 18-point k-mesh for the optics, 318 bands, k·p interpolation between the k-points): 72 s on 16 vCPUs (AMD EPYC).", "r²SCAN+rVV10 single point with independent-particle optics (72 atoms, 36 k-points, 1 k-point for the optics, 101 empty bands): 51 s on 16 vCPUs (AMD EPYC).", "Together these used 52 vCPU-minutes."]}}